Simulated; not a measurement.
{"material": "amorphous AlLuO₃ on SiGe", "family": "amorphous insulators on silicon, germanium and other cubic channels", "design": {"channel": "SiGe", "host": "Lu", "guest": "Al", "share": 0.5, "nitrogen": 0}, "what": "one cell of amorphous AlLuO₃", "formula": "Al22Lu22O66", "method": "Quenched from the melt with the learned potential PET-MAD, which also gave the vibrations, and relaxed with its cell in r²SCAN (our DFT code). The gap with vibrations is from one snapshot, so its difference from the gap at rest is noisy. A gap is at Γ. It passes over one filled level for every 20 anions, and up to as many empty ones that are spread over fewer than ten atoms. The optical permittivity is from r²SCAN in VASP.", "check_against_measurements": {"summary": "This method failed its check, against internal photoemission from one group on 12 channels and photoemission from seven groups on silicon. Between channels, a change in the insulator's conduction edge over the channel's valence edge was 0.68 eV off (root mean square), where 0.5 was allowed and predicting no change gives 0.70. A change of insulator was 0.69 eV off for electrons, against 0.64, and 0.87 for holes, against 0.92. Without silica, both were about twice as far off as predicting no change. Against internal photoemission, the conduction edges of insulators other than silica lay 0.5 eV too low on silicon, on average, and 0.5 eV too high on germanium. Barriers for holes were 0.7 eV too high on average, and Al₂O₃'s and HfO₂'s on silicon 0.9 to 2.3 eV too high. Nine of the alloy channels weren't compared, SiGe among them. The channel's gap, which the barrier for electrons subtracts, is unchecked, as are the density, the permittivity and the bonds.", "properties": {}}, "caveats": ["By our own rule, a cell is partly crystallised if its cations' strongest Bragg peak is over half a perfect crystal's. Glassy ones have 0.15 to 0.4 of it, and some lie between.", "The hybrid's gaps of these glasses can miss those of real films by about 2 eV either way. Silica's is 9.9 eV against a measured 8.9 (Afanas'ev and Stesmans, 2000)."], "quench_ps": 13.8, "partly_crystallised": false, "density_g_cm3": 6.291, "optical_permittivity_zz": 3.128, "gap_ev": {"r2scan": 4.054, "hse06": 5.171, "dielectric_dependent_pbe0": 6.574, "dielectric_dependent_pbe0_with_vibrations": 6.313}, "cations": {"Al": {"anions_around": 4.318, "median_bond_angstrom": 1.786}, "Lu": {"anions_around": 6.136, "median_bond_angstrom": 2.244}}, "largest_force_left_ev_angstrom": 0.022, "structure_from_learned_potential": {"lattice_angstrom": [[11.364, 0.0, 0.0], [0.0, 11.364, 0.0], [0.0, 0.0, 11.364]], "sites_fractional": [["O", 0.3603, 0.9783, 0.1571], ["O", 0.1032, 0.2294, 0.0799], ["O", 0.15, 0.1156, 0.7696], ["Lu", 0.6264, 0.3109, 0.1393], ["O", 0.574, 0.9934, 0.5869], ["Al", 0.7649, 0.08, 0.3049], ["O", 0.0619, 0.0414, 0.5314], ["O", 0.8218, 0.5788, 0.6933], ["O", 0.5556, 0.4688, 0.2796], ["Lu", 0.3252, 0.2021, 0.7145], ["O", 0.3844, 0.827, 0.5245], ["Al", 0.49, 0.6093, 0.2371], ["O", 0.9056, 0.3472, 0.437], ["O", 0.0673, 0.858, 0.9432], ["Al", 0.0327, 0.0859, 0.6719], ["O", 0.8205, 0.8034, 0.6431], ["Al", 0.5494, 0.0817, 0.7105], ["Lu", 0.8212, 0.4066, 0.5962], ["Al", 0.0003, 0.1205, 0.1355], ["Al", 0.198, 0.5751, 0.2923], ["Al", 0.6419, 0.7851, 0.3262], ["O", 0.463, 0.6414, 0.0905], ["O", 0.4217, 0.2972, 0.179], ["Al", 0.4114, 0.3969, 0.2913], ["O", 0.0385, 0.97, 0.1653], ["O", 0.0167, 0.6867, 0.5938], ["O", 0.9235, 0.7493, 0.1453], ["O", 0.4908, 0.7498, 0.3006], ["O", 0.1552, 0.2084, 0.3959], ["O", 0.6742, 0.6337, 0.9543], ["O", 0.1699, 0.4148, 0.8277], ["Al", 0.0897, 0.1486, 0.9239], ["O", 0.1821, 0.9465, 0.3596], ["O", 0.282, 0.6174, 0.7027], ["O", 0.2166, 0.5791, 0.9787], ["O", 0.1589, 0.8629, 0.6855], ["Lu", 0.8418, 0.1897, 0.8218], ["Lu", 0.9837, 0.8349, 0.7633], ["Lu", 0.5101, 0.4071, 0.5568], ["O", 0.4194, 0.613, 0.8832], ["Lu", 0.7184, 0.7053, 0.7833], ["O", 0.4589, 0.9824, 0.3637], ["O", 0.5275, 0.1285, 0.0437], ["O", 0.1487, 0.464, 0.3983], ["O", 0.8487, 0.7879, 0.8906], ["Lu", 0.2653, 0.941, 0.8129], ["O", 0.3702, 0.3513, 0.4324], ["Al", 0.2149, 0.3381, 0.4628], ["Lu", 0.3549, 0.1848, 0.0428], ["O", 0.6485, 0.1615, 0.2523], ["O", 0.7398, 0.3163, 0.7356], ["O", 0.3882, 0.2644, 0.8812], ["O", 0.3179, 0.0758, 0.5453], ["Lu", 0.963, 0.1797, 0.4391], ["Al", 0.1942, 0.0675, 0.4539], ["O", 0.5098, 0.23, 0.6654], ["Lu", 0.0843, 0.4094, 0.0038], ["Al", 0.9761, 0.5835, 0.7052], ["Al", 0.5368, 0.5692, 0.9728], ["O", 0.2021, 0.3113, 0.6161], ["O", 0.0624, 0.6416, 0.8181], ["O", 0.5431, 0.7246, 0.7045], ["Lu", 0.9635, 0.4746, 0.3277], ["Lu", 0.2085, 0.7294, 0.5692], ["O", 0.5194, 0.4669, 0.7348], ["Lu", 0.2053, 0.9189, 0.073], ["O", 0.4122, 0.034, 0.7618], ["O", 0.9011, 0.1396, 0.2514], ["O", 0.6982, 0.9296, 0.3036], ["Lu", 0.5437, 0.013, 0.1981], ["Al", 0.3326, 0.6851, 0.0102], ["O", 0.0123, 0.2766, 0.8658], ["O", 0.4515, 0.589, 0.5487], ["Al", 0.6588, 0.0907, 0.9745], ["O", 0.7257, 0.2327, 0.981], ["O", 0.3467, 0.5387, 0.2681], ["O", 0.8471, 0.5866, 0.4273], ["Al", 0.8781, 0.7105, 0.522], ["Al", 0.7088, 0.5174, 0.3457], ["Lu", 0.8873, 0.9058, 0.0285], ["Al", 0.5103, 0.7317, 0.5513], ["Al", 0.2034, 0.5639, 0.8231], ["Al", 0.0787, 0.3318, 0.7202], ["O", 0.1762, 0.7092, 0.3742], ["O", 0.9229, 0.0151, 0.7509], ["O", 0.2216, 0.0691, 0.9636], ["Lu", 0.5746, 0.3214, 0.8384], ["Al", 0.4355, 0.9799, 0.5134], ["O", 0.967, 0.2253, 0.6481], ["O", 0.6714, 0.4418, 0.4796], ["Lu", 0.0592, 0.6787, 0.0243], ["O", 0.7992, 0.0908, 0.4549], ["O", 0.7916, 0.4535, 0.2232], ["O", 0.8944, 0.8306, 0.4234], ["O", 0.3131, 0.8226, 0.9428], ["Al", 0.441, 0.6022, 0.7261], ["Lu", 0.0332, 0.835, 0.3033], ["O", 0.0031, 0.4468, 0.6552], ["O", 0.6424, 0.7699, 0.479], ["O", 0.9427, 0.5273, 0.0039], ["Lu", 0.746, 0.9292, 0.5246], ["O", 0.6589, 0.085, 0.8185], ["O", 0.229, 0.7446, 0.1469], ["Lu", 0.332, 0.8503, 0.3056], ["Lu", 0.7981, 0.6047, 0.0933], ["O", 0.6817, 0.6529, 0.2556], ["O", 0.5704, 0.4236, 0.9997], ["O", 0.9532, 0.0879, 0.9861], ["O", 0.7107, 0.9752, 0.0598], ["O", 0.0892, 0.5346, 0.1865]]}, "structure_after_r2scan": {"lattice_angstrom": [[11.079, -0.292, -0.093], [-0.292, 11.577, -0.252], [-0.093, -0.252, 11.329]], "sites_fractional": [["O", 0.3792, 0.8664, 0.1433], ["O", 0.0963, 0.2381, 0.0829], ["O", 0.1486, 0.1084, 0.7775], ["Lu", 0.6361, 0.3163, 0.1525], ["O", 0.5837, 0.0048, 0.5797], ["Al", 0.7543, 0.0736, 0.2982], ["O", 0.0717, 0.0427, 0.5207], ["O", 0.8316, 0.5625, 0.7046], ["O", 0.554, 0.4709, 0.2913], ["Lu", 0.33, 0.1968, 0.7041], ["O", 0.3891, 0.8316, 0.5241], ["Al", 0.4922, 0.6055, 0.2433], ["O", 0.9045, 0.3384, 0.443], ["O", 0.063, 0.8845, 0.941], ["Al", 0.0375, 0.0824, 0.6633], ["O", 0.8235, 0.7823, 0.646], ["Al", 0.5545, 0.0915, 0.7042], ["Lu", 0.827, 0.3957, 0.6068], ["Al", 0.988, 0.129, 0.1324], ["Al", 0.1958, 0.5583, 0.3113], ["Al", 0.6474, 0.787, 0.3292], ["O", 0.4483, 0.6451, 0.1002], ["O", 0.4303, 0.2963, 0.1815], ["Al", 0.4089, 0.3952, 0.2953], ["O", 0.0175, 0.9804, 0.1628], ["O", 0.0199, 0.6809, 0.5923], ["O", 0.9078, 0.7539, 0.1365], ["O", 0.49, 0.7335, 0.3299], ["O", 0.1578, 0.2091, 0.3915], ["O", 0.66, 0.6458, 0.9584], ["O", 0.1792, 0.4335, 0.8404], ["Al", 0.0902, 0.1565, 0.9304], ["O", 0.1899, 0.9562, 0.3253], ["O", 0.2868, 0.6194, 0.697], ["O", 0.2124, 0.5996, 0.0008], ["O", 0.163, 0.8705, 0.6847], ["Lu", 0.8467, 0.1801, 0.8158], ["Lu", 0.9863, 0.8341, 0.7584], ["Lu", 0.5189, 0.4115, 0.5574], ["O", 0.4076, 0.5905, 0.8719], ["Lu", 0.7179, 0.6836, 0.7812], ["O", 0.4553, 0.9759, 0.3494], ["O", 0.4902, 0.0897, 0.0266], ["O", 0.1466, 0.4597, 0.4185], ["O", 0.8583, 0.7744, 0.889], ["Lu", 0.2652, 0.9469, 0.8248], ["O", 0.3707, 0.3515, 0.4355], ["Al", 0.2144, 0.3377, 0.4709], ["Lu", 0.3612, 0.2116, 0.0266], ["O", 0.6394, 0.1508, 0.2384], ["O", 0.7505, 0.3103, 0.7476], ["O", 0.401, 0.2782, 0.8685], ["O", 0.3282, 0.0793, 0.5307], ["Lu", 0.963, 0.1762, 0.438], ["Al", 0.2011, 0.0699, 0.4354], ["O", 0.5191, 0.2376, 0.6644], ["Lu", 0.0866, 0.4281, 0.0152], ["Al", 0.99, 0.581, 0.7056], ["Al", 0.519, 0.5748, 0.9796], ["O", 0.2073, 0.3088, 0.6235], ["O", 0.0805, 0.6534, 0.815], ["O", 0.5465, 0.7332, 0.7023], ["Lu", 0.9567, 0.4613, 0.3312], ["Lu", 0.2126, 0.7293, 0.5768], ["O", 0.5541, 0.4881, 0.7324], ["Lu", 0.1963, 0.9363, 0.0889], ["O", 0.4139, 0.0401, 0.7569], ["O", 0.8902, 0.1504, 0.2483], ["O", 0.6961, 0.9208, 0.273], ["Lu", 0.5371, 0.9867, 0.1766], ["Al", 0.3156, 0.7248, 0.0583], ["O", 0.0222, 0.2792, 0.8672], ["O", 0.4624, 0.5885, 0.5455], ["Al", 0.6365, 0.0905, 0.9657], ["O", 0.6935, 0.2368, 0.985], ["O", 0.3432, 0.5296, 0.2704], ["O", 0.8501, 0.5903, 0.4171], ["Al", 0.8842, 0.7117, 0.5159], ["Al", 0.7077, 0.5203, 0.3496], ["Lu", 0.8719, 0.9069, 0.0249], ["Al", 0.5151, 0.7364, 0.5446], ["Al", 0.2389, 0.5791, 0.8426], ["Al", 0.0903, 0.3414, 0.7319], ["O", 0.1807, 0.7001, 0.3801], ["O", 0.9089, 0.0035, 0.714], ["O", 0.2236, 0.0814, 0.9804], ["Lu", 0.5879, 0.3432, 0.8428], ["Al", 0.4441, 0.9825, 0.5019], ["O", 0.9693, 0.2175, 0.65], ["O", 0.6823, 0.4397, 0.4809], ["Lu", 0.0467, 0.6986, 0.9997], ["O", 0.7989, 0.0758, 0.4468], ["O", 0.7829, 0.4476, 0.2245], ["O", 0.9019, 0.8323, 0.4277], ["O", 0.2871, 0.817, 0.9427], ["Al", 0.4488, 0.6048, 0.7172], ["Lu", 0.0257, 0.831, 0.2859], ["O", 0.0136, 0.4434, 0.6586], ["O", 0.6541, 0.7873, 0.4832], ["O", 0.9382, 0.534, 0.0029], ["Lu", 0.7688, 0.9363, 0.558], ["O", 0.6662, 0.0799, 0.8119], ["O", 0.1727, 0.7632, 0.1544], ["Lu", 0.3269, 0.8283, 0.3177], ["Lu", 0.7869, 0.5996, 0.0904], ["O", 0.6769, 0.6506, 0.2563], ["O", 0.5764, 0.4408, 0.017], ["O", 0.942, 0.0931, 0.9775], ["O", 0.6984, 0.9796, 0.0408], ["O", 0.0894, 0.5064, 0.2012]]}, "run_times": ["r²SCAN and HSE06 on the channel's crystal in our DFT code (8 atoms): 40 s on 16 vCPUs (AMD EPYC).", "melt, quench and vibrations of the glass with PET-MAD, 6 runs (110 atoms): 2,992 to 3,443 s each on 4 vCPUs (AMD EPYC).", "r²SCAN relaxation of the glass in our DFT code, 6 runs (110 atoms): 153 to 963 s each on 16 vCPUs (AMD EPYC, Intel Xeon).", "levels of the glass in our DFT code, once with HSE06 and twice with dielectric-dependent PBE0, 6 runs (110 atoms): 305 to 1,086 s each on 16 vCPUs (AMD EPYC, Intel Xeon).", "melt and quench of the insulator on the channel with PET-MAD, 10 runs (234 atoms): 744 to 1,373 s each on 16 vCPUs (AMD EPYC, Intel Xeon).", "r²SCAN relaxation of the stack in our DFT code, 10 runs (234 atoms): 183 to 507 s each on 16 vCPUs (AMD EPYC, Intel Xeon)."]}